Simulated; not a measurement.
{"formula": "BaMg4Sn2", "space_group": "P4_2/mnm", "property": "Mössbauer parameters", "of": {"nucleus": "119Sn"}, "method": {"name": "r²SCAN", "program": "dft", "known_error": "In our tests its isomer shifts missed 27 measured ones by 0.12 mm/s on average, and its splittings were typically a quarter off, and too large for tin(II)."}, "notes": ["The parameters are for atoms at rest. Velocities are for the γ ray of 23.87 keV. The splitting has the sign of eQVzz, for the excited level's tabulated quadrupole moment Q of −132 mb (Stone, IAEA, INDC(NDS)-0833, 2021).", "The isomer shift is against CaSnO₃ or SnO₂, from the density at the nucleus by a straight line that is fitted to the measured shifts of 27 sites. How well it ranks similar crystals hasn't been tested.", "Spin–orbit coupling is left out, which can move the gradients at and beside Sn. In our tests it moved some heavy elements' by next to nothing, and Bi's in Bi₂Se₃ by over half."], "structure": {"cell": {"a": 9.095, "c": 4.668}, "sites": [["Ba", "2a", 0, 0, 0], ["Mg", "8i", 0.158, 0.5866, 0], ["Sn", "4f", 0.2832, 0.2832, 0]], "relaxed_in": "r²SCAN", "starting_structure": "a calculated one from the Alexandria database"}, "values": {"sites": {"Sn": {"isomer_shift_mm_per_s": 1.94, "quadrupole_splitting_mm_per_s": -0.99, "Vzz_1e21_V_per_m2": 11.5, "asymmetry": 0.49, "Vzz_axis": "at right angles to c"}}}, "ground_state": {"method": "r²SCAN", "program": "dft", "energy_above_hull_meV_per_atom": 19, "magnetic_order": "none"}, "notes_on_the_results": {"notes": ["By Löwdin's projections, Sn's valence shell holds 1.62 s and 4.05 p electrons, of which the p orbital along the axis of Vzz holds 1.31 electrons, and the two across it 1.37 each on average. These counts move charge from anions to cations, so they compare only between sites with like neighbours, and to about 0.03 electron. In our tests an imbalance of under 0.2 electron followed the gradient poorly. In a few test crystals an s electron was worth about +3.6 mm/s of shift, and a p electron −0.4."]}, "run_times": {"this_property": ["r²SCAN single point with electric field gradients (14 atoms, 504 k-points): 13 s on 16 vCPUs (AMD EPYC).", "r²SCAN single point with electric field gradients (14 atoms, 224 k-points): 25 s on 4 vCPUs (AMD EPYC).", "r²SCAN single point (14 atoms, 224 k-points): 38 s on 4 vCPUs (AMD EPYC).", "Together these used 7.7 vCPU-minutes."]}}